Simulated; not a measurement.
{"formula": "Au2O3", "space_group": "Fdd2", "property": "point defect", "of": {"defect": "interstitial Li"}, "method": {"name": "r²SCAN supercell at one k-point, searched from several starting structures in PBEsol, corrected for its size, and set against HSE06's band edges", "program": "VASP 6.6.1, with our DFT code for the band edges and the permittivity, and pydefect 0.10.1 for the correction", "known_error": "This sort of defect wasn't checked systematically, but donors' levels deeper than 0.1 eV were 0.4 eV from measured ones on average, and anion vacancies' 0.6 eV; formation energies were 0.5 eV off for Schottky and Frenkel pairs, nearly all in halides, and a like calculation of neutral oxygen vacancies was 0.8 eV off."}, "notes": ["Charges from +1 to −1 were calculated, in a supercell of 80 atoms whose images lie 10.5 Å apart. There, at one mean-value k-point, away from Γ, VASP relaxed eight defect structures with PBEsol, and then, with r²SCAN, the best at each charge that the defect held. A relaxation stops, often at its first step in the second functional, once it is predicted to gain under 4 meV more in the first or 8 meV in the second, and that gain is counted. One that runs out of steps may have up to 50 meV left. The size correction (after Kumagai and Oba) uses a static permittivity of 6.1 to 11.2 by axis.", "Only its likeliest places were calculated, so a lower one may have been missed. Only the nearest neighbours are listed, so longer bonds may be left out. HSE06 often makes so wide a gap too narrow, by a few tenths of an eV or, in the widest, by over 2 eV, so levels may lie further from one edge or both than is given, and one just inside the true gap may be missed. The edges' error also passes into the formation energies of charged states, and of those with a shallow or localised carrier.", "The remaining notes are on the crystal's structure and ground state.", "In our tests on compounds of Rh, Ir, Pd, Pt or Au with oxygen or a halogen, the gap in r²SCAN was typically 30 to 50% narrower than HSE06's, which may itself be too wide."], "caution": "Some of these results are doubtful; see the notes after them.", "values": {"host_band_gap_eV": 2.52, "stable_charges": [1, 0], "further_charges_may_be_stable": true, "transition_levels": [{"charges": "+1/0", "above_valence_band_eV": null, "below_conduction_band_eV": null}], "formation_energy_with_fermi_level_at_valence_band_top_eV": {"+1": -0.06, "0": null}, "formation_energy_with_fermi_level_in_mid_gap_eV": 1.2, "growth_for_these_energies": {"chemical_potentials_from_elements_at_0_K_eV": {"Li": -3.62}, "in_equilibrium_with": ["elemental Au", "solid LiAuO₂ (structure by analogy)"]}, "unpaired_electrons": {"+1": 0, "0": 1}}, "structure": {"cell": {"a": 10.539, "b": 12.871, "c": 3.907}, "sites": [["Au", "16b", 0.1168, 0.2045, 0], ["O", "8a", 0, 0, 0.0648], ["O", "16b", 0.0188, 0.3321, 0.1348]], "relaxed_in": "r²SCAN", "starting_structure": "a measured one from the Crystallography Open Database"}, "ground_state": {"method": "r²SCAN", "program": "our DFT code", "energy_above_hull_meV_per_atom": 0, "magnetic_order": "none"}, "notes_on_the_results": {"notes": ["Aligned by the mean electrostatic potential, HSE06's valence-band top lies 0.88 eV below r²SCAN's, and its conduction-band bottom 0.39 eV above r²SCAN's, whose gap is 1.25 eV with the supercell's settings. These values leave out spin–orbit coupling, which narrows the ground state's gap by 0.02 eV. Unless it is said below, a deep level stays put while those edges move, so its depth changes by that edge's shift.", "It isn't known whether the defect can turn negative.", "At a charge of +1, it has 2 O at 1.85 to 1.88 Å. At a charge of 0 the defect has the localised electron. 32% of its orbital is on one Au, with 29% in all on three O nearby. The Au's 4 bonds to O, of 1.97 to 2.07 Å, lengthen by between 0.10 and 0.13 Å.", "By these energies the crystal can't form from O₂ at 1000 K and 1 bar (−1.10 eV for O), so the growth that needs the least of that gas is taken, whether or not it is the best. From its element at 0 K, whatever else that would form, it costs 3.62 eV less.", "The following capture's numbers are only for information, and aren't settled, since the energy of one of its two charges isn't. At a charge of 0 the defect can capture a hole from the valence-band top, which frees 2.24 eV. The atoms then move, by 2.6 amu^½ Å in mass-weighted distance, and give 0.51 eV to phonons, so the emission peaks at 1.73 eV. By the forces that set off that motion, the phonons' mean energy is 47 meV, and so the Huang–Rhys factor is 11. That makes the band 0.36 eV wide at half its height in the cold, and 0.43 eV at 300 K. The two states' parabolas cross 1.5 eV up, which is the classical barrier to capture without light. Any error in HSE06's gap passes into these energies.", "At a charge of 0 the electron is loosely trapped. In our tests such ones came out up to 1.1 eV deeper than in HSE06, so that charge's energy and levels aren't settled.", "These numbers aren't settled, and are only for information. With the Fermi level at the valence-band top, the formation energy came out at 2.19 eV at a charge of 0. A localised carrier's energy is from an orbital of the distorted cell without it, and moves with its band edge from r²SCAN to HSE06. Counted from the valence-band top, the runs put the level (+1/0) at 2.24 eV.", "With the Fermi level less than 0.06 eV above the valence-band top its energy is below zero, so it would form until it had pushed the Fermi level back."]}, "run_times": {"this_property": ["Our DFT code, r²SCAN single point (10 atoms, 81 k-points): 7 s on 4 vCPUs (AMD EPYC).", "Our DFT code, HSE06 single point with band energies (10 atoms, 162 k-points, bands at 3 k-points): 98 s on 16 vCPUs (AMD EPYC).", "Our DFT code, r²SCAN single point with band energies (10 atoms, 192 k-points, bands at 4 k-points): 13 s on 4 vCPUs (AMD EPYC).", "Our DFT code, r²SCAN DFPT Γ-point phonons, permittivity and Born charges with their ground state (10 atoms, 160 k-points, further k-points of its own for the field's response): 37 s on 16 vCPUs (AMD EPYC).", "pydefect, finite-size charge corrections, 13 runs: 2 to 3 s each on 4 vCPUs (AMD EPYC), summing to 30 s.", "Its runs, timed or not, include those on the perfect crystal, and any on an element, but not those behind its hull of competing phases."]}}